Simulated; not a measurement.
{"formula": "Ag3Au2Zn", "space_group": "Cmmm", "property": "optical response and colour of a metal", "method": {"name": "r²SCAN", "program": "dft", "known_error": "In our tests on 21 metals, its reflectance near 633 nm missed the measured one by 4 percentage points in the median, but by 19 to 28 in copper, TiN and AuAl₂, and in an earlier test by 38 in VN."}, "notes": ["The spectrum is that of independent particles, without local fields or spin–orbit coupling. The free electrons' damping isn't calculated, but taken as 0.1 eV. The transitions between bands are smeared by 0.1 eV, and their lifetimes, which would smooth peaks and dips, are left out.", "A reflectance is a flat surface's at normal incidence, and the colour is that of its mirror reflection in daylight. They and ε are means over polarisations. The film is free-standing and has that mean ε, and the sunlight is AM1.5G. The sphere is far smaller than the wavelength, and a value for a range is a mean over photon energy.", "r²SCAN puts the filled d bands of Ag and Au too high, so any transitions from them begin too low, in a true metal by some tenths of an eV.", "The lowest plasmon is taken as the first energy at which ε₁ rises through zero with an ε₂ under 2, or under 5 if that zero is sharp."], "structure": {"cell": {"a": 3.959, "b": 12.028, "c": 4.238}, "sites": [["Ag", "2a", 0, 0, 0], ["Ag", "4i", 0, 0.3338, 0], ["Au", "4j", 0, 0.1595, 0.5], ["Zn", "2c", 0.5, 0, 0.5]], "relaxed_in": "r²SCAN", "starting_structure": "a calculated one from the Alexandria database"}, "values": {"unscreened_plasma_energy_of_free_electrons_eV": 8.36, "least_unscreened_plasma_energy_over_polarisations_eV": 8.2, "polarisation_of_plasmon_and_onset": "none, as they are those of the mean ε", "lowest_plasmon_eV": null, "interband_onset_eV": null, "reflectance_percent": {"450 nm": 66, "550 nm": 81, "633 nm": 89, "650 nm": 89}, "permittivity_at_633_nm": {"ε1": -17, "ε2": 4.6}, "interband_ε2": {"0.5 eV": 79, "0.75 eV": 31, "1 eV": 15, "1.25 eV": 9.2, "1.5 eV": 5.2, "2 eV": 3.7, "3 eV": 4.1, "5 eV": 4.3}, "plasmonic_quality_−ε1/ε2_at_633_nm": 3.6, "colour_CIELAB": {"L*": 92, "a*": 2, "b*": 11, "C*": 11}, "sunlight_absorbed_by_an_opaque_piece_percent": 15, "daylight_through_a_10_nm_film_percent": 47, "width_of_hyperbolic_range_eV": 0.0, "absorption_of_a_small_sphere_in_water_um2_per_um3": {"400 to 700 nm": 30, "700 to 1350 nm": 1.0}, "mean_interband_ε2_from_800_to_2500_nm": 24}, "ground_state": {"method": "r²SCAN", "program": "dft", "energy_above_hull_meV_per_atom": 26, "magnetic_order": "none"}, "notes_on_the_results": {"notes": ["The free electrons' plasma energy is 8.36 eV (8.2 along a, 8.3 along b and 8.6 along c). The mean ε₁ first rises through zero at 6.85 eV, but with an ε₂ of 2.8 that is too damped to count as a plasmon. With such a loss a zero counts only if its width is under a fifth of its energy, and this one's width is more than that energy. The mean ε has no plasmon up to 23 eV.", "Up to 8 eV, the mean ε₂ of the transitions between bands has a local peak of 5.1 at 2.5 eV. It is already over 1 at 0.3 eV, the lowest energy that is looked at, so no onset is given.", "At 633 nm, depending on the polarisation, it reflects 90% along a, 90% along b and 86% along c, a contrast of 4 points.", "The absorption of a small sphere of it in water has no strong, clear peak between 0.5 and 5 eV, but rises to 92 μm² per μm³ by 5 eV. The sphere's plasmon needs ε₁ near −3.5 and a small ε₂.", "From 6.73 eV to 7.01 eV, ε₁ is negative for one polarisation and positive for another. But to count as hyperbolic it has to be larger in size than ε₂ in both, and no such range is 0.05 eV wide. Within that stretch it comes nearest at 6.88 eV, where ε is −0.09 + 2.8i along a, 0.05 + 2.8i along b and 0.10 + 2.9i along c."]}, "run_times": {"this_property": ["r²SCAN single point with independent-particle optics (6 atoms, 576 k-points, 87 bands, k·p interpolation between the k-points): 80 s on 4 vCPUs (AMD EPYC)."]}}